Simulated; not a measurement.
{"formula": "YInBr6", "space_group": "C2", "property": "lattice thermal conductivity", "of": {"temperature_K": 300}, "method": {"name": "the phonons' Boltzmann equation with three-phonon, four-phonon and isotope scattering, and wave-like tunnelling between branches, on forces from r²SCAN+rVV10", "program": "The DFT code, phono3py 4.13 and FourPhonon 1.3, with our own scripts for the force constants", "known_error": "In our test of r²SCAN+rVV10 near 300 K on 14 crystals of layers or chains, and none of molecules, it was typically a factor of 1.4 from the measured value, and mostly too high."}, "notes": ["The crystal is taken as perfectly ordered, and any mixing of its elements on one kind of site, as in a solid solution, would usually lower the conductivity, and greatly if their masses differ widely.", "The conductivity is a mean over directions, for the perfect lattice as it is at 0 K, whether or not that survives to this temperature.", "The force constants were fitted to the forces in 178 randomly displaced supercells, with Born charges found by perturbation theory with r²SCAN.", "Across weak bonds the value is the least sure: in three layered crystals, other random supercells moved it by 11 to 24%, and the ratio of the best direction to the worst by up to 37%.", "The strongest bonds set the cubic forces' share, which says little of a loosely held atom.", "The carriers' medians are weighted by the heat that each mode carries, and that of the free path needn't be the product of the other two. These medians follow whichever modes still carry the heat, so more scattering can raise them.", "The carriers' speed along a direction is only its part that way, and the figures that name no direction are of the mean.", "Branches are counted from the lowest at each wavevector.", "The phonons' mesh has 1,210 wavevectors, and a listed mode's share of the heat is that of all its equivalent wavevectors together. The modes nearest Γ also stand for the longer waves that the mesh misses, so their shares, and those of the lowest frequencies, depend on the mesh. The four-phonon rates are sampled at random, so the lifetime and share of a mode that is scattered mostly that way can be far off.", "Tunnelling between branches is in the conductivity, and is left out of the shares of the heat and of the medians.", "An element's sites are numbered in the order in which the structure lists them.", "Wavevectors q are in the reciprocal axes of the conventional cell.", "The remaining notes are on the crystal's structure and ground state.", "The gap of a halide in r²SCAN+rVV10 is typically 25 to 35% too narrow, by our tests."], "structure": {"cell": {"a": 6.889, "b": 11.922, "c": 6.739, "beta": 109.65}, "sites": [["Y", "2a", 0, 0, 0], ["In", "2a", 0, 0.3325, 0], ["Br", "4c", 0.2333, 0.1719, 0.2513], ["Br", "4c", 0.2379, 0.3358, 0.7553], ["Br", "4c", 0.2546, 0.9903, 0.7525]], "relaxed_in": "r²SCAN+rVV10", "starting_structure": "a calculated one from the Open Quantum Materials Database"}, "values": {"conductivity_W_per_m_K": 0.79, "conductivity_by_axis_W_per_m_K": {"a": 0.99, "b": 0.95, "c": 0.49}, "principal_conductivities_W_per_m_K": [0.43, 0.95, 0.99], "isotopically_pure_conductivity_W_per_m_K": 0.79, "conductivity_in_100_nm_grains_W_per_m_K": 0.65, "conductivity_by_axis_within_one_100_nm_grain_W_per_m_K": {"a": 0.81, "b": 0.78, "c": 0.4}, "frequency_below_which_heat_is_carried_in_100_nm_grains_cm-1": {"50%": 27, "90%": 74}, "percent_of_heat_by_the_lowest_three_branches_in_100_nm_grains": 78, "lattice_thermal_diffusivity_mm2_per_s": 0.64, "isochoric_heat_capacity_MJ_per_m3_K": 1.23, "heat_carriers": {"median_free_path_nm": 15, "median_speed_km_per_s": 1.3, "median_lifetime_ps": 10, "percent_of_heat_capacity_that_carries_half_the_heat": 1.5}, "heat_carriers_along_the_best_direction": {"median_speed_km_per_s": 1.0, "median_lifetime_ps": 9.6, "percent_of_heat_capacity_that_carries_half_the_heat": 1.0}, "heat_carriers_along_the_worst_direction": {"median_speed_km_per_s": 0.88, "median_lifetime_ps": 13, "percent_of_heat_capacity_that_carries_half_the_heat": 0.52}, "frequency_below_which_heat_is_carried_cm-1": {"50%": 24, "90%": 66}, "percent_of_heat_by_frequency_cm-1": {"0 to 10": 8, "10 to 20": 31, "20 to 30": 28, "30 to 40": 14, "40 to 50": 4, "50 to 60": 4, "60 to 70": 2, "70 to 80": 3, "80 to 90": 2, "over 90": 5}, "percent_of_heat_by_branch": {"1": 23, "2": 30, "3": 29, "4": 3, "5": 2, "6": 2, "7 to 24": 11}, "modes_that_carry_the_most_heat": [{"branch": 3, "at": "q = (0, 1/5, 0)", "equivalent_wavevectors": 2, "frequency_cm-1": 15, "speed_km_per_s": 2.6, "lifetime_ps": 41, "percent_of_heat": 2.4}, {"branch": 3, "at": "q = (1/11, 0, 0)", "equivalent_wavevectors": 2, "frequency_cm-1": 12, "speed_km_per_s": 2.6, "lifetime_ps": 54, "percent_of_heat": 2.3}, {"branch": 3, "at": "q = (1/11, 1/5, 0)", "equivalent_wavevectors": 4, "frequency_cm-1": 18, "speed_km_per_s": 2.5, "lifetime_ps": 25, "percent_of_heat": 1.9}, {"branch": 3, "at": "q = (1/11, 0, −1/11)", "equivalent_wavevectors": 2, "frequency_cm-1": 13, "speed_km_per_s": 2.5, "lifetime_ps": 47, "percent_of_heat": 1.8}, {"branch": 3, "at": "q = (0, 1/5, 1/11)", "equivalent_wavevectors": 4, "frequency_cm-1": 17, "speed_km_per_s": 2.3, "lifetime_ps": 24, "percent_of_heat": 1.7}, {"branch": 2, "at": "q = (1/11, 0, 0)", "equivalent_wavevectors": 2, "frequency_cm-1": 6, "speed_km_per_s": 1.3, "lifetime_ps": 130, "percent_of_heat": 1.4}, {"branch": 3, "at": "q = (1/11, 1/5, −1/11)", "equivalent_wavevectors": 4, "frequency_cm-1": 20, "speed_km_per_s": 2.4, "lifetime_ps": 18, "percent_of_heat": 1.3}, {"branch": 3, "at": "q = (0, 0, 1/11)", "equivalent_wavevectors": 2, "frequency_cm-1": 11, "speed_km_per_s": 2.2, "lifetime_ps": 40, "percent_of_heat": 1.2}], "heat_capacity_weighted_anharmonic_linewidth_percent_of_frequency": 3.3, "cubic_forces_at_classical_thermal_displacements_percent_of_harmonic": 21, "four_phonon_percent_of_heat_carrying_phonons_scattering": 16, "tunnelling_percent_of_conductivity": 11}, "ground_state": {"method": "r²SCAN+rVV10", "program": "dft", "energy_above_hull_meV_per_atom": 12, "magnetic_order": "none"}, "notes_on_the_results": {"notes": ["The direction of the lowest principal value lies 1° from the normal to a and b.", "The conductivity would be 20% higher without four-phonon scattering, and 3% lower in the relaxation-time approximation.", "Our own correction for the longest sound waves, which phono3py's mesh samples poorly, gives 9% of the conductivity.", "The grains' walls are taken to scatter every phonon. The conductivity in grains includes 0.09 W/(m K) of tunnelling, which was calculated again with the walls' scattering added to the modes' widths. The values by axis within one grain include tunnelling.", "Tunnelling isn't calculated again for the mean values without four-phonon scattering and with one isotope of each element, but is held at 0.09 W/(m K).", "By the fitted force constants, the lowest optical mode at Γ is 45 cm⁻¹, with 73% of its kinetic energy on Br (40% on Br3 and 20% on Br1) and 22% on Y; and the lowest mode of the waves that double the cell, at q = (0, 0, 1/2), is 19 cm⁻¹, moving the atoms mostly along b, with 68% of its kinetic energy on Br (23% on Br2 and 23% on Br1), 18% on In and 14% on Y. Under 40 cm⁻¹ the fit can be off by tens of cm⁻¹, and can hide a weak instability. A mode can be low because its atoms are heavy, so these shares needn't show which atom is held most loosely.", "A separate calculation of its harmonic spectrum, by frozen waves, found no imaginary mode at its own wavevectors."]}, "run_times": {"this_property": ["Drawing of randomly displaced supercells: 1 s on 4 vCPUs (AMD EPYC).", "r²SCAN+rVV10 single point, 52 runs: from 5 s to 19 s (both of those: 40 atoms, 4 k-points) on 16 vCPUs, summing to 8.2 min.", "r²SCAN+rVV10 single point, 130 runs: from 9 s (24 atoms, 2 k-points) to 28 s (32 atoms, 4 k-points) on 4 vCPUs (Intel Xeon), summing to 35 min.", "r²SCAN DFPT permittivity and Born charges with their ground state (8 atoms, 36 k-points, further k-points of its own for the field's response): 12 s on 16 vCPUs (AMD EPYC).", "phono3py and FourPhonon, phonon Boltzmann transport with three-phonon scattering and randomly sampled four-phonon processes, after a fit of force constants to given forces (8 atoms, 1,210 three-phonon q-points): 5.8 min on 16 vCPUs (AMD EPYC).", "Together these used 6.1 vCPU-hours."]}}